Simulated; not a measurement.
{"formula": "FeRuIrGa", "space_group": "F-43m", "property": "Mössbauer parameters", "of": {"nucleus": "99Ru"}, "method": {"name": "r²SCAN", "program": "dft", "known_error": "In our tests its isomer shifts missed 11 measured ones by 0.06 mm/s on average, of a range of 1.9."}, "notes": ["The parameters are for atoms at rest. Velocities are for the γ ray of 89.4 keV.", "The hyperfine field rests on the calculated magnetic order, leaves out its orbital and dipolar parts, which can be as large, and isn't given as a value. In our tests on two oxides, with parallel spins, it was 0.9 and 2.9 times the measured one.", "The isomer shift is against Ru metal, from the density at the nucleus by a straight line that is fitted to the measured shifts of 11 sites. Four of those are complex ions, which we calculated in salts of our own choice.", "The values leave out spin–orbit coupling.", "The remaining notes are on the crystal's structure and ground state.", "r²SCAN can give a metal moments that are too large, or that the real one lacks, and can choose the wrong order."], "values": {"sites": {"Ru": {"isomer_shift_mm_per_s": -0.53, "quadrupole_coupling_mm_per_s": 0, "contact_hyperfine_field_T": null}}}, "structure": {"cell": {"a": 5.989}, "sites": [["Fe", "4a", 0, 0, 0], ["Ru", "4c", 0.25, 0.25, 0.25], ["Ir", "4d", 0.75, 0.75, 0.75], ["Ga", "4b", 0.5, 0.5, 0.5]], "relaxed_in": "r²SCAN", "starting_structure": "a calculated one from the Alexandria database"}, "ground_state": {"method": "r²SCAN", "program": "dft", "energy_above_hull_meV_per_atom": 0, "magnetic_order": "ferromagnetic"}, "notes_on_the_results": {"notes": ["At Ru the calculation gives a contact hyperfine field of −39.2 T, counted as positive along the crystal's net spin moment.", "By Löwdin's projections, Ru's d orbitals hold 7.54 electrons. These counts move charge from anions to cations, so they compare only between sites with like neighbours, and to about 0.03 electron."]}, "run_times": {"this_property": ["r²SCAN single point with electric field gradients (4 atoms, 26×26×26 k-mesh, spin-polarised): 39 s on 16 vCPUs (AMD EPYC).", "r²SCAN single point with electric field gradients (4 atoms, 19×19×19 k-mesh, spin-polarised): 71 s on 4 vCPUs (AMD EPYC).", "r²SCAN single point (4 atoms, 16×16×16 k-mesh, spin-polarised): 52 s on 4 vCPUs (AMD EPYC).", "Together these used 19 vCPU-minutes."]}}